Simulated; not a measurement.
{"formula": "C4H5N2SCl", "space_group": "Cmcm", "property": "band gap under pressure", "method": {"name": "r²SCAN+rVV10, from cells of slightly less and more volume with the shape and atoms relaxed, at 0 K", "program": "dft", "known_error": "In our tests of r²SCAN on nine mostly stiff crystals without moments, the gap's dE/d ln V was on average 1.0 eV from the measured one and its dE/dP 7 meV per GPa, though a soft crystal's error per GPa can be many times that."}, "notes": ["Its molecules, chains or layers are only weakly bound to one another, so the modulus, and any slope per GPa, is rough.", "The remaining notes are on the crystal's structure and ground state.", "In a crystal of molecules, the gap in r²SCAN+rVV10 was typically 35 to 45% narrower than by G₀W₀ in our tests."], "caution": "Some of these results are doubtful; see the notes after them.", "structure": {"cell": {"a": 8.011, "b": 12.893, "c": 6.345}, "sites": [["C", "4c", 0, 0.0625, 0.25], ["C", "4c", 0, 0.2809, 0.25], ["C", "8g", 0.1461, 0.1191, 0.25], ["H", "4c", 0, -0.0216, 0.25], ["H", "8g", 0.2306, 0.5842, 0.25], ["H", "8g", 0.2577, 0.2609, 0.25], ["N", "8g", 0.1429, 0.2224, 0.25], ["S", "4c", 0, 0.4091, 0.25], ["Cl", "4c", 0, 0.7926, 0.25]], "relaxed_in": "r²SCAN+rVV10", "starting_structure": "a measured one from the Crystallography Open Database"}, "values": {"gap_slope_with_pressure_meV_per_GPa": null, "gap_slope_with_log_volume_eV": null, "least_direct_gap_slope_with_log_volume_eV": 2.15, "hydrostatic_bulk_modulus_GPa": 13.7}, "ground_state": {"method": "r²SCAN+rVV10", "program": "dft", "energy_above_hull_meV_per_atom": 220, "band_gap_eV": 2.2, "magnetic_order": "none"}, "notes_on_the_results": {"notes": ["With 2% less and more volume (steps of 0.02 in ln V), and the shape and atoms relaxed, the pressure changes by +0.29 and −0.26 GPa, which is a bulk modulus of 13.7 GPa. Each 1% of volume changes a by 0.04%, b by 0.42% and c by 0.54%.", "The r²SCAN+rVV10 gap changes by −45 meV when squeezed and by +30 meV when stretched. Those make no single slope, as the top of the valence bands moves to another k-point when stretched. The squeezed side alone gives a dE/d ln V of 2.25 eV and the stretched side 1.48, and neither counts as a result.", "The least direct gap changes by −45 meV when squeezed and by +41 meV when stretched, so its dE/d ln V is 2.15 eV and its dE/dP is −156.8 meV per GPa.", "In this method a strain lowers the structure's energy, so it is mechanically unstable, and these results are for it with its symmetry kept."]}, "run_times": {"this_property": ["r²SCAN+rVV10 relaxation in a fixed cell, 6 runs (26 atoms, 120 k-points): from 7 s (1 step) to 14 s (5 steps) on 16 vCPUs (AMD EPYC), summing to 58 s.", "r²SCAN+rVV10 single point with band energies, 3 runs (26 atoms, 36 k-points): from 5 s (bands at 39 k-points) to 6 s (bands at 40 k-points) on 16 vCPUs (AMD EPYC), summing to 16 s.", "Together these used 20 vCPU-minutes."]}}